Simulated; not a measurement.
{"formula": "C6H8MnN2O4S", "space_group": "Cmcm", "property": "Bader charges", "method": {"name": "r²SCAN+rVV10, with Bader's analysis of the density", "program": "our DFT code", "known_error": "In our tests on over 100 crystals, our DFT code's and VASP's mean charges of an element differed by 0.01 e in the median, and by about 0.3 e at most, in perchlorates, where our DFT code's match a calculation with all the electrons."}, "notes": ["Sites are numbered by element in the order of the structure's list, and are given only where an element's atoms differ by 0.05 e or more.", "A Bader charge is not an oxidation state: in a salt it's usually smaller, and in an alloy it also counts how the atoms share the space.", "Our own script averages the atoms' charges, and gives any maximum of the density on a bond between two like atoms of a non-metal or metalloid to those atoms.", "The remaining notes are on the crystal's structure and ground state.", "Without a U, the gap in r²SCAN+rVV10 of a compound with moments on an open d shell can be several times too narrow.", "r²SCAN+rVV10 can choose the wrong magnetic order, or give one to a crystal that really has none."], "values": {"mean_charges_e": {"N": -1.24, "H": 0.25, "Mn": 1.55, "C": 0.1, "O": -1.43, "S": 4.06}, "charges_of_unlike_sites_e": {"H1": 0.44, "H2": 0.07, "C1": 0.33, "C2": -0.02}, "mean_basin_volumes_Å3": {"N": 13.1, "H": 4.7, "Mn": 10.5, "C": 10.0, "O": 15.1, "S": 3.5}}, "structure": {"cell": {"a": 6.567, "b": 7.29, "c": 16.529}, "sites": [["N", "8f", 0, 0.2129, 0.1422], ["H", "16h", 0.1259, 0.2936, 0.1472], ["H", "16h", 0.1746, 0.4015, 0.5618], ["Mn", "4c", 0, 0.0282, 0.25], ["C", "8f", 0, 0.109, 0.0692], ["C", "16h", 0.1834, 0.054, 0.0346], ["O", "8f", 0, 0.242, 0.6779], ["O", "8g", 0.1804, 0.5143, 0.25], ["S", "4c", 0, 0.637, 0.25]], "relaxed_in": "r²SCAN+rVV10", "starting_structure": "a measured one from the Crystallography Open Database"}, "ground_state": {"method": "r²SCAN+rVV10", "program": "our DFT code", "energy_above_hull_meV_per_atom": 147, "magnetic_order": "antiferromagnetic"}, "run_times": {"this_property": ["Our DFT code, r²SCAN+rVV10 single point with Bader charges (88 atoms, 64 k-points, spin-polarised): 3.5 min on 16 vCPUs (AMD EPYC)."]}}